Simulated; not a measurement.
{"formula": "Cr5Si3", "space_group": "I4/mcm", "property": "relaxed structure and ground state", "method": {"name": "r²SCANh", "program": "dft", "in_general": "The crystal is relaxed with density functional theory in a plane-wave PAW code, using r²SCANh, a hybrid of r²SCAN with a tenth of exact exchange, with spin. DFT starts from a learned potential's guess (PET-MAD or PET-OMat) where that lies near the starting structure, and from the starting structure too where the guess goes far. A few collinear magnetic orders are tried wherever a moment survives, and the relaxation keeps the starting symmetry unless such an order lowers it. All this is at 0 K, for perfectly ordered crystals, without zero-point energy, spin–orbit coupling, a Hubbard U or long-range dispersion forces. Here r²SCAN relaxes each crystal first and searches its magnetic orders. r²SCANh then relaxes it again on a coarser k-mesh, and its energy is corrected to the usual mesh by the change that r²SCAN shows between the two. That leaves an error of about 2 meV per atom in an insulator, and up to 20 in a metal. Where both functionals give a crystal no moments and a gap of over 0.15 eV, and r²SCAN shows that the coarser mesh displaces its structure, that is corrected in the same way.", "caveats": ["In a magnetic alloy or element, r²SCANh has several states of the d orbitals, and one of lower symmetry may lie below this one. In our tests in HSE06 one did in four of eight such metals, by 0.04 to 0.21 eV per atom. Opposed spins can themselves lower the symmetry and reach such a state, so the difference between the two orders may be off by as much."]}, "notes": ["In a magnetic alloy or element, r²SCANh has several states of the d orbitals, and one of lower symmetry may lie below this one. In our tests in HSE06 one did in four of eight such metals, by 0.04 to 0.21 eV per atom. Opposed spins can themselves lower the symmetry and reach such a state, so the difference between the two orders may be off by as much.", "r²SCANh began from r²SCAN's result, and ran on a coarser k-mesh. Its energy is corrected to the usual mesh by the change that r²SCAN shows between the two, which in a metal leaves it uncertain by 5 to 20 meV per atom."], "values": {"volume_Å3_per_atom": 12.87, "density_g_per_cm3": 5.55, "formation_energy_eV_per_atom": -0.073, "band_gap_eV": 0.0, "magnetic_order": "antiferromagnetic", "net_spin_moment_μB_per_formula_unit": 0.0, "largest_atomic_spin_moment_μB": 2.98}, "structure": {"cell": {"a": 9.362, "c": 4.698}, "sites": [["Cr", "4b", 0, 0.5, 0.25], ["Cr", "16k", 0.0784, 0.2267, 0], ["Si", "4a", 0, 0, 0.25], ["Si", "8h", 0.1624, 0.6624, 0]], "relaxed_in": "r²SCANh", "starting_structure": "a measured one from the Crystallography Open Database", "before_relaxation": {"space_group": "I4/mcm", "cell": {"a": 9.17, "c": 4.636}, "sites": [["Cr", "4b", 0, 0.5, 0.25], ["Cr", "16k", 0.075, 0.224, 0], ["Si", "4a", 0, 0, 0.25], ["Si", "8h", 0.165, 0.665, 0]]}}, "measured": ["Measured at an unlisted temperature: a = 9.170 Å and c = 4.636 Å (Dauben et al., Journal of Physical Chemistry 60, 443, 1956; COD 1527284). The relaxed volume is 5.6% larger. In the measured cell, the relaxed fractional coordinates put every atom within 0.04 Å of its measured place."], "notes_on_the_results": {"notes": ["Relaxed Cr₅Si₃: space group I4/mcm, 16 atoms in the primitive cell, 12.87 Å³ per atom, 5.55 g/cm³", "Neighbours: Cr1 has 10 Cr (2 at 2.35 and 8 at 2.91 Å) and 4 Si at 2.45 Å. Cr2 has 6 Si at 2.48 to 2.69 Å and 7 Cr at 2.58 to 3.06 Å. Si1 has 2 Si at 2.35 Å and 8 Cr at 2.53 Å. Si2 has 10 Cr at 2.45 to 2.69 Å.", "Formation energy: −0.073 eV per atom, from antiferromagnetic bcc Cr (space group Im-3m) and Si (space group Fd-3m).", "Magnetism: antiferromagnetic, with no net moment. Spins are opposed in all of the Cr2–Cr2 pairs at 2.58 Å and in all at 2.77 Å. The moments within atomic spheres, whose radii are about 0.4 of each atom's shortest bond and so grow with it, are Cr2 ±2.97 and ±2.38 μB. r²SCAN searched the magnetic orders from 91 collinear starts, and its best with opposed spins was then relaxed in r²SCANh, as were parallel spins. In r²SCANh it lies 197 meV per magnetic atom below them, give or take 40 on these k-meshes. In r²SCAN itself, the best order with opposed spins lies 91 meV per magnetic atom below parallel spins.", "This order strains the crystal by up to 0.7% and shifts atoms by up to 0.05 Å, which is averaged out in the structure above.", "r²SCAN had relaxed the crystal to 12.19 Å³ per atom.", "Band gap (r²SCANh): none, so it is a metal."]}, "run_times": {"this_calculation": ["r²SCAN single point, 33 runs: from 9 s (16 atoms, 160 k-points, light settings) to 78 s (16 atoms, 160 k-points, spin-polarised, light settings) on 4 vCPUs, summing to 20 min.", "r²SCAN single point, 13 runs (spin-polarised): from 6 s to 43 s (both of those: 16 atoms, 160 k-points, light settings) on 16 vCPUs, summing to 5.9 min.", "r²SCAN relaxation, 2 runs (16 atoms, 192 k-points, spin-polarised): 1.9 min (9 steps) and 2.6 min (8 steps) on 4 vCPUs (Intel Xeon).", "r²SCAN relaxation, 7 runs (16 atoms, spin-polarised): from 14 s (180 k-points, 7 steps) to 60 s (192 k-points, 7 steps) on 16 vCPUs, summing to 4.3 min.", "r²SCAN relaxation, 2 runs (16 atoms, spin-polarised): 4 s (540 k-points, 2 steps) and 4 s (192 k-points, 6 steps) on one H100 GPU.", "r²SCAN single point, 5 runs (16 atoms, 160 k-points, spin-polarised, light settings): 46 s to 5.7 min each on 4 vCPUs (Intel Xeon), summing to 13 min.", "r²SCAN single point, 39 runs (16 atoms, 160 k-points, spin-polarised, light settings): 81 s to 8.5 min each on 16 vCPUs, summing to 2.4 h.", "r²SCAN single point, 11 runs (16 atoms, 160 k-points, spin-polarised, light settings): 43 s to 2.0 min each on one H100 GPU, summing to 15 min.", "r²SCAN single point, with its SCF unconverged, 26 runs (16 atoms, 160 k-points, spin-polarised, light settings): 4.8 to 27 min each on 4 vCPUs, summing to 6.2 h.", "r²SCANh single point, 4 runs (16 atoms, 81 k-points, spin-polarised): 4.7 to 7.8 min each on 16 vCPUs (AMD EPYC), summing to 24 min.", "r²SCANh relaxation, 2 runs (16 atoms, 81 k-points, spin-polarised): 14 min (6 steps) and 41 min (10 steps) on 16 vCPUs (AMD EPYC).", "Together these used 89 vCPU-hours and 15 min of an H100."]}}